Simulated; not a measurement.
{"reaction": "V(iBu)Cl3 → VCl3 + iBu", "what": "Loss of iBu from trichloro(isobutyl)vanadium as a radical, in the gas", "ligands": {"iBu": "isobutyl"}, "about": "Each species is calculated as one uncharged molecule in vacuum, in its lowest form found, whatever its form in a real solid, liquid or vapour. Molecules are chosen to fill series, and some have never been made.", "series": ["Loss of iBu from M(iBu)Cl3 as a radical, in the gas", "Loss of X from VCl3X as a radical, in the gas"], "method": {"program": "The DFT code, in Gaussian basis sets, with all electrons and scalar relativity (X2C).", "structures": "Shapes, conformers and spins were searched with the learned potential OrbMol-v2. The lowest few of each spin were then relaxed in PBE0-D3(BJ), which also gave the harmonic vibrations. That used x2c-TZVPPall on C and H, and the energies' basis on other atoms.", "energies": "Single points on those structures, each with a search for lower electronic states, in x2c-TZVPPall (quadruple zeta from K on) with added diffuse functions, and with no counterpoise correction. Open shells are unrestricted, and so is a singlet where that lowers it. Each species has the spin that is lowest in ωB97M-V, which is the main method. ωB97M(2) is a double hybrid. Its second-order term can fail badly for a partly filled d shell, above all in the first row.", "CCSD(T)": "On restricted Hartree–Fock orbitals, in x2c-TZVPPall, plus MP2's change on going to x2c-QZVPPall with added diffuse functions. Hf to Hg instead have cc-pwCVTZ-PP and cc-pwCVQZ-PP, with core potentials. The valence is correlated, with any shells just under it, and the rest is frozen. It isn't extrapolated to a complete basis. Where CCSD(T)'s reference wasn't Hartree–Fock's lowest determinant, both runs of MP2 kept that reference, by maximum overlap. ", "thermal_terms": "An ideal gas at 1 bar, of rigid rotors with PBE0-D3(BJ)'s unscaled harmonic vibrations. The entropy of modes under about 100 cm⁻¹ is damped by Grimme's formula. Only one conformer counts, so entropies and free energies of floppy molecules are rough. All the methods share these terms, and the spin–orbit shift.", "charges_and_bond_orders": "Intrinsic charges and spin populations come from the DFT code's own form of intrinsic atomic orbitals, and bond orders are Wiberg–Mayer indices in similar orbitals.", "spin_orbit_coupling": "Only degenerate radicals' first-order lowering is counted, from their PBE0 orbitals, or for a free atom from the DFT code's built-in PBE atom."}, "check_against_measurements": "On 30 measured transition metals' bond enthalpies (nearly all to F, Cl or methyl, and none of them to Zr or Hf), ωB97M-V is off by a mean of 18 kJ/mol (4.8%), and passes the marks that were set beforehand. Its changes between like molecules are 23% off, and 47 of the 49 clear ones have the right sign. The other methods' mean errors are PBE0-D3(BJ) 3.7%, r²SCAN-D4 6.2%, ωB97M(2) 5.3%, CCSD(T) 3.8% on 25. CCSD(T)'s leaves out 1 case with a free Cu atom or opposed spins, withheld by a rule made after this check showed that such values can be far off.", "check_of_the_search": "Of 139 random reactions that were searched again, with 2.5 times the effort and other random starts, 0 of 263 species and 2 of 32 saddles came out over 4 kJ/mol lower. The largest fall in a barrier was 41 kJ/mol (13%). The reaction enthalpies moved by a mean of 0.1 kJ/mol (0.04%). That leaves out 1 whose repeat hadn't ended.", "doubts": ["Some of these results are doubtful; see the notes after them."], "products_less_reactants": {"enthalpy_at_298_K_kJ_per_mol": {"ωB97M-V": 164.4, "PBE0-D3(BJ)": 167.5, "r²SCAN-D4": 185.5, "ωB97M(2)": 196.7, "CCSD(T)": 193.1}, "agreement": "The 5 values agree on its sign. They span 32 kJ/mol, or 20% of ωB97M-V's.", "its_parts_kJ_per_mol": {"ωB97M-V electronic energy": 174.6, "spin–orbit shift": -1.0, "PBE0-D3(BJ) zero-point energy": -12.3, "heating to 298 K": 3.1}, "PBE0-D3(BJ)_entropy_at_298_K_J_per_mol_K": 199, "ωB97M-V_Gibbs_energy_at_1_bar_kJ_per_mol": {"298 K": 105, "500 K": 64, "700 K": 23}, "D3(BJ)_dispersion's_part_of_PBE0's_value_kJ_per_mol": 22.3}, "the_broken_bond_in_PBE0-D3(BJ)": {"ligand": "iBu", "distances_Å": {"V–C": 1.971}, "bond_order": 0.89, "relaxed_force_constant_N_per_m": 218, "ligand's_intrinsic_charge_e": -0.07, "ligand's_Bader_charge_e": -0.14, "electronic_energy_to_part_the_unrelaxed_fragments_kJ_per_mol": 224, "their_relaxation_afterwards_kJ_per_mol": {"the rest": -25, "the ligand": -21}}, "ceilings_on_the_rate": {"method": "A rough ceiling, as no path was searched: the equilibrium constant, times the rate at which the two products would rejoin if every collision of hard spheres 5 Å across did so, and at most kT/h. A barrier to rejoining, a change of spin or the need to line up makes the real rate lower, perhaps by powers of ten. It's the forward rate alone, in the high-pressure limit, so a small molecule at a reactor's pressure can be far slower, and a surface far faster. The rates aren't checked against measurements, and an error of 10 kJ/mol changes one 8-fold at 300 °C. The methods share their entropies, whose error can be tenfold too, and isn't in the spread.", "200 °C": {"log10_of_the_rate_per_s": {"ωB97M-V": 2.1, "PBE0-D3(BJ)": 1.8, "r²SCAN-D4": -0.2, "ωB97M(2)": -1.4, "CCSD(T)": -1.0}, "spread_across_methods_in_powers_of_ten": 3.6, "in_ωB97M-V": {"set_by": "the products' parting", "ΔH_kJ_per_mol": 163, "log10_of_the_prefactor_of_exp(−ΔH/RT)_per_s": 20.2}}, "300 °C": {"log10_of_the_rate_per_s": {"ωB97M-V": 5.3, "PBE0-D3(BJ)": 5.0, "r²SCAN-D4": 3.4, "ωB97M(2)": 2.3, "CCSD(T)": 2.7}, "spread_across_methods_in_powers_of_ten": 2.9, "in_ωB97M-V": {"set_by": "the products' parting", "ΔH_kJ_per_mol": 162, "log10_of_the_prefactor_of_exp(−ΔH/RT)_per_s": 20.1}}, "400 °C": {"log10_of_the_rate_per_s": {"ωB97M-V": 7.5, "PBE0-D3(BJ)": 7.2, "r²SCAN-D4": 5.8, "ωB97M(2)": 5.0, "CCSD(T)": 5.2}, "spread_across_methods_in_powers_of_ten": 2.5, "in_ωB97M-V": {"set_by": "the products' parting", "ΔH_kJ_per_mol": 161, "log10_of_the_prefactor_of_exp(−ΔH/RT)_per_s": 20.0}}}, "species": [{"species": "V(iBu)Cl3", "name": "trichloro(isobutyl)vanadium", "formula": "C4H9Cl3V", "spin": "doublet", "⟨S²⟩_in_ωB97M-V": 0.771, "starts_relaxed": {"by the learned potential": 24, "by DFT, until clearly higher": 2}, "in_PBE0-D3(BJ)": {"bonds_to_the_centre": [{"ligand": "iBu", "count": 1, "distances_Å": {"V–C": 1.971}, "bond_order": 0.89, "relaxed_force_constant_N_per_m": 218, "ligand's_intrinsic_charge_e": -0.07}, {"ligand": "Cl", "count": 1, "distances_Å": {"V–Cl": 2.147}, "bond_order": 0.97, "relaxed_force_constant_N_per_m": 242, "ligand's_intrinsic_charge_e": -0.35}, {"ligand": "Cl", "count": 2, "distances_Å": {"V–Cl": 2.167}, "bond_order": 0.92, "relaxed_force_constant_N_per_m": 238, "ligand's_intrinsic_charge_e": -0.39}], "angles_degrees": {"C–V–Cl": [96, 113], "Cl–V–Cl": [110, 115]}, "centre's_charge_e": {"intrinsic": 1.19, "Bader": 1.79}, "centre's_intrinsic_spin_population": 1.1, "dipole_moment_D": 3.93, "highest_filled_level_eV": -7.46, "orbital_gap_eV": 3.76, "zero_point_energy_kJ_per_mol": 328.3, "entropy_at_298_K_J_per_mol_K": 456, "strongest_harmonic_infrared_bands_[cm⁻¹,km/mol]": [[438, 27], [465, 221], [577, 31], [2714, 56], [3054, 43]], "atoms_Å": "V 0.000 0.000 0.000; C -2.738 1.193 1.900; C -2.347 0.455 0.629; C -3.536 -0.144 -0.107; C -1.467 1.287 -0.276; H -1.859 1.569 2.425; H -3.381 2.040 1.651; H -3.284 0.537 2.580; H -1.765 -0.440 0.993; H -4.208 0.653 -0.430; H -3.215 -0.704 -0.986; H -4.095 -0.821 0.541; H -1.767 1.323 -1.322; H -1.200 2.273 0.103; Cl 1.437 1.005 -1.240; Cl -0.438 -1.953 -0.832; Cl 0.707 -0.034 2.048"}}, {"species": "VCl3", "name": "vanadium trichloride", "formula": "Cl3V", "spin": "triplet", "⟨S²⟩_in_ωB97M-V": 2.016, "spins_tried": ["singlet", "triplet"], "electronic_energies_of_other_low_spins_over_this_one_kJ_per_mol": {"broken-symmetry singlet (a mixture of spins, with ⟨S²⟩ = 0.93 in ωB97M-V)": {"ωB97M-V": 37.4, "PBE0-D3(BJ)": 37.2, "r²SCAN-D4": 33.5, "ωB97M(2)": 37.1}}, "starts_relaxed": {"by the learned potential": 22, "by DFT, until clearly higher": 10}, "in_PBE0-D3(BJ)": {"bonds_to_the_centre": [{"ligand": "Cl", "count": 1, "distances_Å": {"V–Cl": 2.143}, "bond_order": 0.99, "relaxed_force_constant_N_per_m": 260, "ligand's_intrinsic_charge_e": -0.38}, {"ligand": "Cl", "count": 2, "distances_Å": {"V–Cl": 2.154}, "bond_order": 0.94, "relaxed_force_constant_N_per_m": 244, "ligand's_intrinsic_charge_e": -0.4}], "angles_degrees": {"Cl–V–Cl": [114, 123]}, "centre's_charge_e": {"intrinsic": 1.19, "Bader": 1.69}, "centre's_intrinsic_spin_population": 2.1, "dipole_moment_D": 0.61, "highest_filled_level_eV": -7.94, "orbital_gap_eV": 3.92, "zero_point_energy_kJ_per_mol": 9.8, "entropy_at_298_K_J_per_mol_K": 342, "strongest_harmonic_infrared_bands_[cm⁻¹,km/mol]": [[457, 253], [515, 155]], "atoms_Å": "V 0.000 0.000 0.000; Cl -0.416 1.037 -1.829; Cl -1.446 -0.212 1.583; Cl 1.902 -0.922 0.418"}}, {"species": "iBu", "name": "isobutyl radical", "formula": "C4H9", "smiles": "[CH2]C(C)C", "spin": "doublet", "⟨S²⟩_in_ωB97M-V": 0.753}], "notes_on_the_results": {"doubts": ["ωB97M-V's reaction energy is 29 kJ/mol below CCSD(T)'s 203 (both electronic), so the main value is unsure.", "The DFT code warned of VCl3 in CCSD(T) (reference not lowest), so that method's value is less sure."]}, "run_times": ["search over shapes, conformers and spins, with the learned potential OrbMol-v2, 3 runs (4 to 17 atoms): 16 to 53 s each on 4 vCPUs (AMD EPYC).", "PBE0-D3(BJ) relaxations and vibrations, in the DFT code (17 atoms): 579 s on 8 vCPUs (AMD EPYC).", "single points in four functionals, with PBE0's charges and bond orders, in the DFT code (17 atoms): 239 s on 8 vCPUs (AMD EPYC).", "PBE0-D3(BJ) relaxations and vibrations, in the DFT code, 2 runs (4 to 13 atoms): 43 to 1,504 s each on 4 vCPUs (AMD EPYC).", "single points in four functionals, with PBE0's charges and bond orders, in the DFT code, 3 runs (4 to 13 atoms): 35 to 135 s each on 4 vCPUs (AMD EPYC).", "CCSD(T) in a triple-zeta basis, and MP2 in a quadruple-zeta one, in the DFT code (17 atoms): 99 s on one H200.", "CCSD(T) in a triple-zeta basis, and MP2 in a quadruple-zeta one, in the DFT code, 3 runs (4 to 13 atoms): 80 to 175 s each on 8 vCPUs (AMD EPYC).", "PBE0-D3(BJ) single points of the two unrelaxed fragments, in the DFT code (4 atoms): 25 s on 4 vCPUs (AMD EPYC)."]}